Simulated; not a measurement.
{"formula": "Ca3Rh2Pd2As4", "space_group": "P-3m1", "property": "band gap", "method": {"name": "HSE06, without phonons or spin–orbit coupling", "program": "dft", "known_error": "In our tests HSE06 closed several narrow gaps, of up to 0.3 eV, and an optical one of 0.75 eV. A zero can also be false where the real crystal has a lower symmetry."}, "values": {"band_gap_eV": 0.0}, "structure": {"cell": {"a": 4.163, "c": 15.082}, "sites": [["Ca", "1a", 0, 0, 0], ["Ca", "2c", 0, 0, 0.2736], ["Rh", "2d", "1/3", "2/3", 0.4394], ["Pd", "2d", "1/3", "2/3", 0.8605], ["As", "2d", "1/3", "2/3", 0.1387], ["As", "2d", "1/3", "2/3", 0.598]], "relaxed_in": "r²SCAN", "starting_structure": "a calculated one from the Alexandria database"}, "ground_state": {"method": "r²SCAN", "program": "dft", "energy_above_hull_meV_per_atom": 36, "band_gap_eV": 0.0, "magnetic_order": "none"}, "run_times": {"this_property": ["HSE06 single point with band energies (11 atoms, 98 k-points, bands at 7 k-points): 52 s on 16 vCPUs (AMD EPYC)."]}}